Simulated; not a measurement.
{"formula": "C17H16O5", "space_group": "P-1", "property": "orbital make-up of the electronic states", "method": {"name": "r²SCAN+rVV10, with Löwdin's projections of the states", "program": "our DFT code", "known_error": "In our tests on 61 crystals, our DFT code and VASP agreed within 0.05 eV on a centre and 1 point on a share nine times in ten, but another choice of orbitals often changes a share by 10 to 60% of itself, and typically moves a centre by 0.1 eV, or by 0.3 for an early metal's d and 0.7 for a metal's p."}, "notes": ["Our DFT code projects the states on free atoms' orbitals, made orthogonal by Löwdin's method, and our own script averages over energy, so counts and shares are approximate.", "A shell's centre is the mean energy of the middle 80% of its filled states, over all its element's atoms, and its marks are the means around their 10% and 90% points. Its count includes its share of the bonds, so a formally empty shell has one too.", "What a shell has below the lowest energy that is counted, as in the 2s bands of N, O and F, is left out, so its count can be short.", "Energies are from the valence-band top, and states are counted down to −12 eV. A shell may have gaps between its marks, so its centre is a mean and needn't be a level. Weight in a distant band can pull a mark far out, and the centre too.", "The shares of the highest filled and the lowest empty state are means over any states that are degenerate with them. Those within 0.3 eV can differ, since a flatter band nearby can outweigh that state.", "The rest of the states lies in shells that aren't named, such as most elements' outer s, or in no orbital, as between the atoms."], "caution": "The crystal's structure or ground state is in some doubt; see the notes after the results.", "values": {"filled_shells": {"C 2p": {"electrons_per_atom": 2.7, "centre_eV": -5.45, "lower_mark_eV": -9.6, "upper_mark_eV": -1.5}, "H 1s": {"electrons_per_atom": 0.7, "centre_eV": -5.81, "lower_mark_eV": -9.7, "upper_mark_eV": -3.2}, "O 2p": {"electrons_per_atom": 4.3, "centre_eV": -4.43, "lower_mark_eV": -8.1, "upper_mark_eV": -0.9}}, "shares_within_0.3_eV_of_the_valence_band_top_percent": {"C 2p": 72, "O 2p": 24, "H 1s": 2, "the rest": 2}, "shares_within_0.3_eV_of_the_conduction_band_bottom_percent": {"C 2p": 83, "O 2p": 13, "H 1s": 1, "the rest": 3}, "shares_of_the_highest_filled_state_percent": {"C 2p": 73, "O 2p": 23, "H 1s": 2, "the rest": 2}, "shares_of_the_lowest_empty_state_percent": {"C 2p": 85, "O 2p": 11, "H 1s": 1, "the rest": 3}}, "structure": {"cell": {"a": 7.408, "b": 7.778, "c": 13.381, "alpha": 81.07, "beta": 88.71, "gamma": 63.7}, "sites": [["C", "2i", 0.1732, 0.2325, 0.4953], ["C", "2i", 0.1654, 0.3113, 0.7635], ["C", "2i", 0.2199, 0.1807, 0.9543], ["C", "2i", 0.244, 0.0394, 0.1322], ["C", "2i", 0.206, 0.2112, 0.6728], ["C", "2i", 0.2337, 0.0255, 0.0333], ["C", "2i", 0.2306, 0.1606, 0.8531], ["C", "2i", 0.2652, 0.8924, 0.218], ["C", "2i", 0.2648, 0.7147, 0.2099], ["C", "2i", 0.2927, 0.9279, 0.3149], ["C", "2i", 0.2434, 0.7422, 0.6727], ["C", "2i", 0.2696, 0.4707, 0.9408], ["C", "2i", 0.2747, 0.0167, 0.7033], ["C", "2i", 0.2907, 0.5789, 0.2954], ["C", "2i", 0.318, 0.7921, 0.4006], ["C", "2i", 0.3015, -0.0261, 0.8158], ["C", "2i", 0.3161, 0.6173, 0.391], ["H", "2i", 0.0854, 0.1502, 0.5059], ["H", "2i", 0.0806, 0.8232, 0.6762], ["H", "2i", 0.1077, 0.3507, 0.4319], ["H", "2i", 0.2418, 0.1716, 0.1504], ["H", "2i", 0.1469, 0.6018, 0.9013], ["H", "2i", 0.2425, 0.6832, 0.1363], ["H", "2i", 0.2944, 0.0647, 0.3213], ["H", "2i", 0.2404, 0.897, 0.0085], ["H", "2i", 0.2908, 0.4425, 0.2873], ["H", "2i", 0.3826, 0.4009, 0.8878], ["H", "2i", 0.3394, 0.8225, 0.4747], ["H", "2i", 0.33, 0.1365, 0.4834], ["H", "2i", 0.3093, 0.6523, 0.7451], ["H", "2i", 0.2787, 0.6526, 0.6135], ["H", "2i", 0.3348, 0.5108, 0.4578], ["H", "2i", 0.3392, 0.5025, 1.0016], ["O", "2i", 0.0768, 0.4883, 0.7567], ["O", "2i", 0.1928, 0.3408, 0.9894], ["O", "2i", 0.1639, 0.3227, 0.5827], ["O", "2i", 0.3288, 0.8776, 0.6447], ["O", "2i", 0.3793, 0.8085, 0.864]], "relaxed_in": "r²SCAN+rVV10", "starting_structure": "a measured one from the Crystallography Open Database"}, "ground_state": {"method": "r²SCAN+rVV10", "program": "our DFT code", "energy_above_hull_meV_per_atom": 275, "magnetic_order": "none"}, "notes_on_the_results": {"notes": ["The remaining notes are on the crystal's structure and ground state.", "The crystal's relaxation moved far from the starting structure.", "Its volume ends 9% smaller than in the measured structure from which it began. The calculation leaves out thermal and zero-point expansion.", "In our tests on crystals of molecules, so narrow a gap in r²SCAN+rVV10 was typically 25 to 40% narrower than HSE06's, which may itself be too narrow."]}, "run_times": {"this_property": ["Our DFT code, r²SCAN+rVV10 single point with density of states (76 atoms, 48 k-points, 360-point k-mesh for the density of states): 3.2 min on 16 vCPUs (AMD EPYC)."]}}